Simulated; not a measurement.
{"formula": "OsAs2", "space_group": "Pnnm", "property": "an insulator's quasiparticle gap, as photoemission measures it", "method": {"name": "G₀W₀, starting from the crystal as relaxed in r²SCAN", "program": "dft", "settings": {"start": "r²SCAN"}, "as_run": ["G₀W₀ from r²SCAN, by the DFT code, on the structure that r²SCAN relaxed in the DFT code, with the screening's full dependence on frequency and without spin–orbit coupling or phonons."], "by_quantity": ["band gap, least direct gap: G₀W₀ from r²SCAN"], "in_general": "One step of many-body perturbation theory corrects a starting functional's band edges for screened exchange and correlation. Excitons, phonons and spin–orbit coupling, which usually lower absorption edges, are left out. Started from r²SCAN it averaged 0.1 eV above 24 simple solids' measured gaps, and started from HSE06 0.3, scattering by 0.2. From r²SCAN, shallow filled d levels left gaps too narrow, by 1.4 eV in CuCl and 0.5 in ZnO, probably partly because our basis is incomplete. The DFT code calculates the quasiparticle levels. Our own scripts extrapolate them in plane waves and k-points, interpolate the corrections onto the crystal's denser bands, and for heavy atoms may estimate spin–orbit coupling from its effect in r²SCAN."}, "notes": ["G₀W₀ from r²SCAN, by the DFT code, on the structure that r²SCAN relaxed in the DFT code, with the screening's full dependence on frequency and without spin–orbit coupling or phonons."], "caution": "Some of these results are doubtful; see the notes after them.", "values": {"band_gap_by_G₀W₀_from_r²SCAN_in_eV": 0.98, "least_direct_gap_by_G₀W₀_from_r²SCAN_in_eV": 1.25, "excess_of_the_least_direct_gap_over_the_band_gap_by_G₀W₀_from_r²SCAN_in_eV": 0.26}, "structure": {"cell": {"a": 5.42, "b": 6.208, "c": 3.041}, "sites": [["Os", "2a", 0, 0, 0], ["As", "4g", 0.171, 0.3664, 0]], "relaxed_in": "r²SCAN", "starting_structure": "a measured one from the Crystallography Open Database"}, "notes_on_the_results": {"notes": ["Band gap by G₀W₀: 0.98 eV, indirect, from a point near k = (0, 0.37, 0.19) to a point near k = (0, 0, 0.21). The least direct gap is 1.25 eV, at a point near k = (0.01, 0.25, 0.22). Here k is in the reciprocal axes of the conventional cell.", "In r²SCAN, G₀W₀'s two edge states lie 0.80 eV apart. With bare exact exchange in place of r²SCAN's exchange and correlation they would lie 5.6 eV apart, so screening takes back 4.6 eV. The quasiparticles' weights Z are 0.77 at the top and 0.77 at the bottom.", "Convergence: 128 k-points, with the screening and the empty bands cut off at 100 eV, give an unconverged 1.00 eV. Extrapolating the mesh, from 64 and 128 points, changes that by 0.00 eV. Extrapolating the basis, by runs with harder PAW files and cutoffs of up to 400 eV on a coarser mesh, and by a remainder that is fitted to higher cutoffs in small cells, changes it by −0.01 eV. An edge lies between the mesh's points, where the correction is interpolated. The numerical error is about ±0.08 eV, mostly from carrying the basis's effect from the coarser mesh to the edge states.", "Spin–orbit coupling narrows r²SCAN's gap by 0.03 eV, and with its effect on each edge G₀W₀ would give about 0.95 eV."], "on_the_method": {"caveats": ["An edge lies between the mesh's points, where the correction is interpolated. The numerical error is about ±0.08 eV, mostly from carrying the basis's effect from the coarser mesh to the edge states."], "uncertainty_of_the_calculation": {"band gap": "0.08 eV"}}}, "run_times": {"this_calculation": ["G₀W₀@r²SCAN quasiparticle energies with their ground state, 4 runs (6 atoms): from 4 s (6 k-points, 278 bands, 100 eV screening cutoff) to 14 s (64 k-points, 278 bands, 100 eV screening cutoff) on 4 vCPUs (AMD EPYC), summing to 38 s.", "G₀W₀@r²SCAN quasiparticle energies with their ground state, 2 runs (6 atoms): 13 s (128 k-points, 278 bands, 100 eV screening cutoff) and 35 s (6 k-points, 1,905 bands, 400 eV screening cutoff) on 16 vCPUs.", "r²SCAN single point with band energies, 2 runs (6 atoms, 224 k-points): 4 s (bands at 5 k-points) and 5 s (bands at 33 k-points) on 4 vCPUs (AMD EPYC).", "r²SCAN+SOC single point with band energies (6 atoms, 144 k-points, with a search for the band edges over many further k-points): 5 s on 16 vCPUs (AMD EPYC).", "Together these used 17 vCPU-minutes."]}}